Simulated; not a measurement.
{"formula": "CaPdAuGa2", "space_group": "P4/nmm", "property": "orbital make-up of the electronic states", "method": {"name": "r²SCAN, with Löwdin's projections of the states", "program": "our DFT code", "known_error": "In our tests on 61 crystals, our DFT code and VASP agreed within 0.05 eV on a centre and 1 point on a share nine times in ten, but another choice of orbitals often changes a share by 10 to 60% of itself, and typically moves a centre by 0.1 eV, or by 0.3 for an early metal's d and 0.7 for a metal's p."}, "notes": ["Our DFT code projects the states on free atoms' orbitals, made orthogonal by Löwdin's method, and our own script averages over energy, so counts and shares are approximate.", "A shell's centre is the mean energy of the middle 80% of its filled states, over all its element's atoms, and its marks are the means around their 10% and 90% points. Its count includes its share of the bonds, so a formally empty shell has one too.", "Energies are from the Fermi level, and states are counted down to −12 eV, or −17 for Ga 4s and Ga 4p. A shell may have gaps between its marks, so its centre is a mean and needn't be a level. Weight in a distant band can pull a mark far out, and the centre too.", "Densities of states are of both spins, and are converged to about 5%, except beside narrow peaks and in dips. Those at the Fermi level are averaged over about 0.1 eV, so beside a steep edge they take in its tail.", "The rest of the states lies in shells that aren't named, such as most elements' outer s, or in no orbital, as between the atoms. Most metals' empty p shells aren't projected on, so their neighbours' counts and shares take in part of that weight.", "The empty d shell of Ca is projected on for the shares, and not for the counts.", "The d shell of Ca is wide enough to take in part of the neighbours' states, so its weight at the Fermi level can be too high.", "These states are calculated without spin–orbit coupling, which would split Au 5d."], "values": {"filled_shells": {"Pd 4d": {"electrons_per_atom": 9.3, "centre_eV": -3.53, "lower_mark_eV": -5.0, "upper_mark_eV": -2.4}, "Au 5d": {"electrons_per_atom": 9.6, "centre_eV": -5.35, "lower_mark_eV": -6.4, "upper_mark_eV": -4.1}, "Ga 4s": {"electrons_per_atom": 1.3, "centre_eV": -6.53, "lower_mark_eV": -9.2, "upper_mark_eV": -1.7}, "Ga 4p": {"electrons_per_atom": 2.4, "centre_eV": -3.14, "lower_mark_eV": -6.9, "upper_mark_eV": -0.4}}, "states_at_the_fermi_level_per_eV_per_atom": 0.39, "mean_states_per_eV_per_atom_in_ranges_from_the_fermi_level": {"−1.5 to 0 eV": 0.36, "−0.3 to 0 eV": 0.38, "0 to 0.3 eV": 0.42, "0 to 1.5 eV": 0.41}, "shares_at_the_fermi_level_percent": {"Ga 4p": 49, "Ca 3d": 19, "Pd 4d": 14, "Au 5d": 5, "Ga 4s": 4, "the rest": 10}, "states_at_the_fermi_level_per_eV_per_atom_of_its_element": {"Ca 3d": 0.37, "Pd 4d": 0.27, "Au 5d": 0.093, "Ga 4s": 0.041, "Ga 4p": 0.48}}, "structure": {"origin_choice": 2, "cell": {"a": 4.175, "c": 11.08}, "sites": [["Ca", "2c", 0.25, 0.25, 0.2499], ["Pd", "2a", 0.75, 0.25, 0], ["Au", "2c", 0.25, 0.25, 0.6449], ["Ga", "2b", 0.75, 0.25, 0.5], ["Ga", "2c", 0.25, 0.25, 0.8739]], "relaxed_in": "r²SCAN", "starting_structure": "a calculated one from the Open Quantum Materials Database"}, "ground_state": {"method": "r²SCAN", "program": "our DFT code", "energy_above_hull_meV_per_atom": 22, "magnetic_order": "none"}, "notes_on_the_results": {"notes": ["Within 1.5 eV of the Fermi level the density of states, per eV and atom and averaged over about 0.1 eV, is highest (0.44) at +0.50 eV. Within 1.5 eV of the Fermi level it is lowest (0.32) at the upper end of that range."]}, "run_times": {"this_property": ["Our DFT code, r²SCAN single point with density of states, 2 runs (10 atoms, 324 k-points, 1,536-point k-mesh for the density of states): 19 to 21 s each on 16 vCPUs (AMD EPYC).", "Of these, the runs added for the analysis of the shells (methods run: r²SCAN) used 5.1 vCPU-minutes.", "Of these, the runs added for the analysis of the Fermi level (methods run: r²SCAN) used 5.6 vCPU-minutes.", "A calculation may also rest on runs that weren't added for it."]}}